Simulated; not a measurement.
{"formula": "Mg4PdGa3", "space_group": "P4/mmm", "property": "Bader charges", "method": {"name": "r²SCAN, with Bader's analysis of the density", "program": "our DFT code", "known_error": "In our tests on over 100 crystals, our DFT code's and VASP's mean charges of an element differed by 0.01 e in the median, and by about 0.3 e at most, in perchlorates, where our DFT code's match a calculation with all the electrons."}, "notes": ["Sites are numbered by element in the order of the structure's list, and are given only where an element's atoms differ by 0.05 e or more.", "A Bader charge is not an oxidation state: in a salt it's usually smaller, and in an alloy it also counts how the atoms share the space.", "Our own script averages the atoms' charges, and gives any maximum of the density on a bond between two like atoms of a non-metal or metalloid to those atoms.", "Electrons between the atoms, as in an electride, count as an atom's unless the density has a maximum there."], "structure": {"cell": {"a": 4.627, "c": 6.59}, "sites": [["Mg", "4i", 0, 0.5, 0.2391], ["Pd", "1a", 0, 0, 0], ["Ga", "1b", 0, 0, 0.5], ["Ga", "1c", 0.5, 0.5, 0], ["Ga", "1d", 0.5, 0.5, 0.5]], "relaxed_in": "r²SCAN", "starting_structure": "a calculated one from the Alexandria database"}, "values": {"mean_charges_e": {"Mg": 1.57, "Pd": -1.98, "Ga": -1.43}, "charges_of_unlike_sites_e": {"Ga1": -1.38, "Ga2": -1.49, "Ga3": -1.44}, "mean_basin_volumes_Å3": {"Mg": 6.1, "Pd": 30.4, "Ga": 28.7}}, "ground_state": {"method": "r²SCAN", "program": "our DFT code", "energy_above_hull_meV_per_atom": 63, "magnetic_order": "none"}, "notes_on_the_results": {"notes": ["The remaining notes are on the crystal's structure and ground state.", "Another structure of this formula, one from Alexandria in space group Pmm2, lies 31 meV per atom below the crystal."]}, "run_times": {"this_property": ["Our DFT code, r²SCAN single point with Bader charges (8 atoms, 640 k-points): 23 s on 4 vCPUs (Intel Xeon)."]}}